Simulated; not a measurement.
{"formula": "K2Zn2Be2Si3O11", "space_group": "Imma", "property": "effective masses", "method": {"name": "r²SCAN without spin–orbit coupling or phonons, as the bare bands' conductivity masses, averaged over each edge's carriers at 300 K", "program": "The DFT code and BoltzTraP2 26.3.1", "known_error": "We have no test on bands as narrow as its holes', whose masses depend strongly on the functional, and whose real carriers often hop as small polarons, while in our tests the electrons' masses of 12 semiconductors were 8% off HSE06's."}, "notes": ["A carrier's mass is the harmonic mean over directions.", "The distance to the next band is the least at one k-point, among the states within 0.1 eV of the edge.", "Values are capped at 50 mₑ. A heavier mass is only rough, and the interpolation's noise can make it far too light.", "The remaining notes are on the crystal's structure and ground state.", "The gap in r²SCAN is typically 20 to 30% too narrow, by our tests."], "values": {"electron_mass_mₑ": 0.55, "electron_masses_by_direction_mₑ": {"along a": 0.47, "along b": 0.56, "along c": 0.62}, "electron_density_of_states_mass_mₑ": 0.54, "effective_density_of_conduction_states_at_300_K_per_cm3": 9.9e+18, "conduction_bottom_at": "Γ", "distance_to_the_next_conduction_band_eV": 1.41, "hole_mass_mₑ": 11, "hole_masses_by_direction_mₑ": {"along b": 6.9, "along a": 8.8, "along c": "over 50"}, "hole_density_of_states_mass_mₑ": 12, "effective_density_of_valence_states_at_300_K_per_cm3": 1e+21, "valence_top_at": "Γ", "distance_to_the_next_valence_band_eV": 0.0}, "structure": {"cell": {"a": 6.754, "b": 9.63, "c": 14.974}, "sites": [["K", "4e", 0, 0.25, 0.0507], ["K", "4e", 0, 0.25, 0.6377], ["Zn", "8g", 0.25, 0.0995, 0.25], ["Be", "8f", 0.3255, 0, 0], ["Si", "4e", 0, 0.25, 0.4022], ["Si", "8h", 0, 0.0901, 0.8657], ["O", "4e", 0, 0.25, 0.8259], ["O", "8h", 0, 0.0092, 0.2243], ["O", "8h", 0, 0.1115, 0.464], ["O", "8i", 0.1974, 0.25, 0.3391], ["O", "16j", 0.1995, 0.0652, 0.9209]], "relaxed_in": "r²SCAN", "starting_structure": "a measured one from the Crystallography Open Database"}, "ground_state": {"method": "r²SCAN", "program": "dft", "energy_above_hull_meV_per_atom": 0, "magnetic_order": "none"}, "notes_on_the_results": {"notes": ["Holes, whose edge lies at Γ: 6.87 mₑ along b, 8.83 along a and 390 along c, with a harmonic mean of 11.5. Their density-of-states mass, with all bands and valleys, is 12.0 mₑ. At the edge's own wavevector, the next band lies 0.28 eV lower. Among the states within 0.1 eV of the edge, that vertical distance falls to zero."]}, "run_times": {"this_property": ["r²SCAN single point with band energies, 5 runs (40 atoms, 24 k-points): from 15 s (bands at 30 k-points) to 71 s (bands at 320 k-points) on 16 vCPUs (AMD EPYC), summing to 3.8 min.", "BoltzTraP2, band interpolation and Boltzmann transport (40 atoms, 7 bands, 307 irreducible k-points): 3 s on 4 vCPUs (AMD EPYC).", "Together these used 61 vCPU-minutes."]}}